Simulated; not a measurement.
{"formula": "KPtF6", "space_group": "R-3", "property": "dilute substitutional solute", "of": {"solute": "Cu"}, "method": {"name": "r²SCAN supercell, relaxed in a fixed cell and corrected for its strain", "program": "dft", "known_error": "In pure non-magnetic metals, plain r²SCAN missed 22 measured heats of solution by 0.13 eV on average and up to 0.5, 32 changes of volume by 0.6 Å³ and up to 3.8, with transition metals' the worst, and 18 bindings with a vacancy by 0.07 eV and up to 0.2, and all three heats at saturation were 0.3 to 0.7 eV too high; no compound was checked; no magnet was checked in this functional."}, "notes": ["One atom of Cu took the place of one of K or Pt or F in a ferromagnetic supercell of 64 atoms that repeats every 9.8 Å, and the atoms were relaxed in the fixed cell. Each of three unlike sites was calculated.", "The values leave out spin–orbit coupling.", "The remaining notes are on the crystal's structure and ground state.", "The ground state's two gaps alone don't show whether spin–orbit coupling has inverted the bands.", "Without a U, r²SCAN can turn an insulating oxide or halide with moments into a metal.", "The magnetic orders were compared without spin–orbit coupling, which is strong on Pt, and can change which is lowest.", "r²SCAN can give a metal moments that are too large, or that the real one lacks, and can choose the wrong order."], "caution": "Some of these results are doubtful; see the notes after them.", "structure": {"cell": {"a": 7.391, "c": 7.287}, "sites": [["K", "3a", 0, 0, 0], ["Pt", "3b", 0, 0, 0.5], ["F", "18f", 0.0599, 0.2301, 0.6545]], "relaxed_in": "r²SCAN", "starting_structure": "a calculated one from the Materials Cloud three-dimensional crystals database, as copied in the data set Massive Atomic Diversity"}, "values": {"heat_of_solution_from_its_element_eV": null, "heat_of_solution_at_saturation_eV": null, "change_of_volume_Å3_per_solute_atom": null}, "ground_state": {"method": "r²SCAN", "program": "dft", "energy_above_hull_meV_per_atom": 0, "magnetic_order": "ferromagnetic", "kind_of_order_is_decided_in_this_method": false}, "notes_on_the_results": {"notes": ["With the Cu on K, a check fails. Of the 22 atoms over 5.0 Å away, it moves 4 by more than the 0.5 Å that is allowed. The largest such move is F's 1.31 Å, so the supercell may be too small for it, or the crystal unstable. So the numbers below are only as calculated, and none counts as a value.", "Its heat of solution on K is −3.01 eV, counted from fcc Cu (space group Fm-3m), so dissolving it gives off heat. By these energies the host can't form from its gas at 1000 K and 1 bar, so that is in the growth that needs the least of it, with a chemical potential, counted from the element at 0 K, of −6.37 eV for K, in equilibrium with solid PtF₄ from the Materials Project and solid KPtF₅ (structure by analogy). The heat would be −1.41 eV on Pt and −0.09 eV on F. So those differences needn't be site preferences. The Cu prefers the site of K to that of Pt by 1.97 eV where the host is grown poorest in K or F, and the site of K to that of Pt by 1.21 eV where it is poorest in Pt. At saturation the heat on K is 1.15 eV, with chemical potentials, counted from the elements at 0 K, of −3.82 eV for Cu and −6.03 eV for K, in equilibrium with solid CuPtF₆ from the Materials Project and solid KPtF₅ (structure by analogy). That heat depends on how stable solid KPtF₅ really is, for which only a predicted structure was used. The higher the heat at saturation, the less dissolves.", "With the Cu on K, relaxing moves the nearest atoms: 12 F by between 1.72 Å inwards and 0.38 Å outwards. The Cu ends 1.11 Å off the site, and as nearest neighbours has 5 F at 1.93 to 2.07 Å. By the cell's stress and the host's bulk modulus, each atom of Cu would swell the crystal by 6.2 Å³, or 43% of a mean atom's volume. The Cu has a moment of 0.77 μB, along the host's. It leaves the crystal's net moment as it is.", "On Pt the Cu would change the volume by −1.2 Å³, has a moment of 0.16 μB against the host's, and has 6 F at 1.78 Å. On F it would change the volume by +5.0 Å³, ends 0.98 Å off the site, has a moment of 0.15 μB against the host's, and has 3 F at 1.86 to 1.97 Å.", "No site between the atoms was calculated. Each cell was relaxed again after the Cu had been pushed 0.3 Å off its place, so that no symmetry could hold it. That lowered the cell's energy by 1.46 eV for the lone Cu on K, and the results above are for that form. A lower form may still have been missed. Zero-point motion and the entropy of vibrations are left out.", "The remaining notes are on the crystal's structure and ground state.", "The magnetic order is undecided, since the lowest states are too close to rank with confidence.", "The Pt ions lie on a symmetry axis and, by a rough count from the net moment, may have their d level partly filled. Uniform strains that split it led to no clearly lower state, but no run started from a Jahn–Teller distortion that alternates from ion to ion. So r²SCAN could have missed a gap that needs such a distortion, or an order of the orbitals or charges."]}, "run_times": {"this_property": ["Choice of a supercell: 3 s on 16 vCPUs (AMD EPYC).", "r²SCAN single point, 15 runs (spin-polarised): from 9 s (8 atoms, 1,280 k-points) to 18 min (64 atoms, 160 k-points) on 16 vCPUs, summing to 62 min.", "r²SCAN relaxation in a fixed cell, 10 runs (64 atoms, 3×3×3 k-mesh, spin-polarised): from 57 s (4 steps) to 18 min (16 steps) on 16 vCPUs, summing to 64 min.", "Together these used 34 vCPU-hours.", "Its runs, timed or not, include those on the perfect crystal, but not any shared ones behind its elements' energies and its competing phases."]}}